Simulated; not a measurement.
{"formula": "BaGaB4O8(OH)·H2O", "space_group": "P-1", "property": "infrared spectrum", "method": {"name": "r²SCAN, from the harmonic vibrations at Γ and the Born charges", "program": "dft", "known_error": "In our tests of r²SCAN on 200 measured infrared and Raman lines of 41 crystals, half of the frequencies were within 1.6% and nine in ten within 7%, soft ones worst, but no intensity was compared with a measurement."}, "notes": ["By symmetry, the optical modes are 57Ag, seen in Raman spectra alone; and 54Au, seen in infrared spectra alone.", "Only a few kinds of bond are examined in naming a mode's motion, so it may also stretch others.", "The lines are at their harmonic, transverse frequencies, and a negative one is imaginary. Stability away from Γ wasn't calculated. Intensities are areas, averaged over directions and for a mole of the formula as it's written. A relative one has the largest as 100, and is null where symmetry forbids the line. Only the main shares of the kinetic energy are given.", "Harmonic stretches of bonds to H lie several per cent above the real ones.", "The remaining notes are on the crystal's structure and ground state.", "The gap in r²SCAN is typically 20 to 30% too narrow, by our tests."], "caution": "Some of these results are doubtful; see the notes after them.", "values": {"infrared_active_lines": 54, "strongest_line_cm-1": null, "as_calculated_for_the_unstable_structure": {"strongest_line_cm-1": 3156, "its_intensity_km_per_mol": 2534, "total_intensity_km_per_mol": 17238, "highest_polar_longitudinal_frequency_cm-1": 3791, "lines": [{"frequency_cm-1": -264, "symmetry": "Au", "relative_intensity": 14, "raman_active": false, "kinetic_energy": "H 84%", "motion": "turns H₂O groups"}, {"frequency_cm-1": 58, "symmetry": "Ag", "relative_intensity": null, "raman_active": true, "kinetic_energy": "Ba 52%, O 28%"}, {"frequency_cm-1": 67, "symmetry": "Au", "relative_intensity": 0, "raman_active": false, "kinetic_energy": "O 92%", "motion": "shifts H₂O groups"}, {"frequency_cm-1": 73, "symmetry": "Ag", "relative_intensity": null, "raman_active": true, "kinetic_energy": "O 84%", "motion": "shifts H₂O groups"}, {"frequency_cm-1": 78, "symmetry": "Ag", "relative_intensity": null, "raman_active": true, "kinetic_energy": "Ba 68%, O 23%"}, {"frequency_cm-1": 85, "symmetry": "Au", "relative_intensity": 1, "raman_active": false, "kinetic_energy": "Ba 49%, O 35%"}, {"frequency_cm-1": 89, "symmetry": "Ag", "relative_intensity": null, "raman_active": true, "kinetic_energy": "Ba 77%, O 18%"}, {"frequency_cm-1": 101, "symmetry": "Au", "relative_intensity": 1, "raman_active": false, "kinetic_energy": "O 51%, Ba 33%"}, {"frequency_cm-1": 104, "symmetry": "Ag", "relative_intensity": null, "raman_active": true, "kinetic_energy": "O 51%, Ba 32%"}, {"frequency_cm-1": 111, "symmetry": "Ag", "relative_intensity": null, "raman_active": true, "kinetic_energy": "O 65%, Ba 22%"}, {"frequency_cm-1": 116, "symmetry": "Au", "relative_intensity": 2, "raman_active": false, "kinetic_energy": "Ba 43%, O 40%"}, {"frequency_cm-1": 119, "symmetry": "Au", "relative_intensity": 1, "raman_active": false, "kinetic_energy": "Ba 40%, O 37%, Ga 18%"}, {"frequency_cm-1": 133, "symmetry": "Au", "relative_intensity": 2, "raman_active": false, "kinetic_energy": "O 71%, Ba 17%"}, {"frequency_cm-1": 133, "symmetry": "Ag", "relative_intensity": null, "raman_active": true, "kinetic_energy": "O 46%, Ga 35%"}, {"frequency_cm-1": 142, "symmetry": "Au", "relative_intensity": 0, "raman_active": false, "kinetic_energy": "O 73%"}, {"frequency_cm-1": 146, "symmetry": "Ag", "relative_intensity": null, "raman_active": true, "kinetic_energy": "O 87%", "motion": "bends HB₄O₉ groups"}, {"frequency_cm-1": 149, "symmetry": "Ag", "relative_intensity": null, "raman_active": true, "kinetic_energy": "O 77%"}, {"frequency_cm-1": 158, "symmetry": "Au", "relative_intensity": 0, "raman_active": false, "kinetic_energy": "O 85%", "motion": "bends HB₄O₉ groups"}, {"frequency_cm-1": 161, "symmetry": "Ag", "relative_intensity": null, "raman_active": true, "kinetic_energy": "O 69%"}, {"frequency_cm-1": 170, "symmetry": "Au", "relative_intensity": 0, "raman_active": false, "kinetic_energy": "O 88%", "motion": "bends HB₄O₉ groups"}, {"frequency_cm-1": 171, "symmetry": "Ag", "relative_intensity": null, "raman_active": true, "kinetic_energy": "O 72%, B 17%"}, {"frequency_cm-1": 189, "symmetry": "Ag", "relative_intensity": null, "raman_active": true, "kinetic_energy": "O 59%, Ga 26%"}, {"frequency_cm-1": 192, "symmetry": "Au", "relative_intensity": 0, "raman_active": false, "kinetic_energy": "O 76%"}, {"frequency_cm-1": 211, "symmetry": "Ag", "relative_intensity": null, "raman_active": true, "kinetic_energy": "O 80%"}, {"frequency_cm-1": 230, "symmetry": "Ag", "relative_intensity": null, "raman_active": true, "kinetic_energy": "O 87%"}, {"frequency_cm-1": 238, "symmetry": "Au", "relative_intensity": 3, "raman_active": false, "kinetic_energy": "O 76%"}, {"frequency_cm-1": 255, "symmetry": "Au", "relative_intensity": 4, "raman_active": false, "kinetic_energy": "O 71%"}, {"frequency_cm-1": 260, "symmetry": "Ag", "relative_intensity": null, "raman_active": true, "kinetic_energy": "O 63%, Ga 25%"}, {"frequency_cm-1": 267, "symmetry": "Ag", "relative_intensity": null, "raman_active": true, "kinetic_energy": "O 64%, Ga 25%"}, {"frequency_cm-1": 269, "symmetry": "Au", "relative_intensity": 2, "raman_active": false, "kinetic_energy": "O 74%"}, {"frequency_cm-1": 269, "symmetry": "Ag", "relative_intensity": null, "raman_active": true, "kinetic_energy": "O 75%, Ga 19%"}, {"frequency_cm-1": 276, "symmetry": "Au", "relative_intensity": 7, "raman_active": false, "kinetic_energy": "O 52%, Ga 40%"}, {"frequency_cm-1": 288, "symmetry": "Au", "relative_intensity": 5, "raman_active": false, "kinetic_energy": "O 60%, Ga 27%"}, {"frequency_cm-1": 295, "symmetry": "Au", "relative_intensity": 6, "raman_active": false, "kinetic_energy": "O 59%, Ga 28%"}, {"frequency_cm-1": 297, "symmetry": "Ag", "relative_intensity": null, "raman_active": true, "kinetic_energy": "O 75%, Ga 17%"}, {"frequency_cm-1": 300, "symmetry": "Ag", "relative_intensity": null, "raman_active": true, "kinetic_energy": "O 52%, Ga 39%"}, {"frequency_cm-1": 305, "symmetry": "Au", "relative_intensity": 1, "raman_active": false, "kinetic_energy": "O 87%", "motion": "bends HB₄O₉ groups"}, {"frequency_cm-1": 316, "symmetry": "Ag", "relative_intensity": null, "raman_active": true, "kinetic_energy": "O 80%"}, {"frequency_cm-1": 331, "symmetry": "Ag", "relative_intensity": null, "raman_active": true, "kinetic_energy": "O 87%", "motion": "bends HB₄O₉ groups"}, {"frequency_cm-1": 338, "symmetry": "Au", "relative_intensity": 3, "raman_active": false, "kinetic_energy": "O 89%", "motion": "bends HB₄O₉ groups"}, {"frequency_cm-1": 361, "symmetry": "Au", "relative_intensity": 2, "raman_active": false, "kinetic_energy": "O 81%", "motion": "bends HB₄O₉ groups"}, {"frequency_cm-1": 365, "symmetry": "Ag", "relative_intensity": null, "raman_active": true, "kinetic_energy": "O 77%", "motion": "bends HB₄O₉ groups"}, {"frequency_cm-1": 391, "symmetry": "Ag", "relative_intensity": null, "raman_active": true, "kinetic_energy": "O 88%", "motion": "bends HB₄O₉ groups"}, {"frequency_cm-1": 412, "symmetry": "Au", "relative_intensity": 2, "raman_active": false, "kinetic_energy": "O 89%", "motion": "bends HB₄O₉ groups"}, {"frequency_cm-1": 421, "symmetry": "Ag", "relative_intensity": null, "raman_active": true, "kinetic_energy": "O 87%", "motion": "bends HB₄O₉ groups"}, {"frequency_cm-1": 437, "symmetry": "Au", "relative_intensity": 5, "raman_active": false, "kinetic_energy": "O 87%", "motion": "bends HB₄O₉ groups"}, {"frequency_cm-1": 466, "symmetry": "Ag", "relative_intensity": null, "raman_active": true, "kinetic_energy": "O 87%", "motion": "bends HB₄O₉ groups"}, {"frequency_cm-1": 471, "symmetry": "Au", "relative_intensity": 2, "raman_active": false, "kinetic_energy": "O 88%", "motion": "bends HB₄O₉ groups"}, {"frequency_cm-1": 503, "symmetry": "Ag", "relative_intensity": null, "raman_active": true, "kinetic_energy": "O 69%, H 19%", "motion": "bends HB₄O₉ groups"}, {"frequency_cm-1": 519, "symmetry": "Au", "relative_intensity": 6, "raman_active": false, "kinetic_energy": "O 81%", "motion": "bends HB₄O₉ groups"}, {"frequency_cm-1": 527, "symmetry": "Ag", "relative_intensity": null, "raman_active": true, "kinetic_energy": "H 69%, O 25%", "motion": "turns H₂O groups"}, {"frequency_cm-1": 558, "symmetry": "Ag", "relative_intensity": null, "raman_active": true, "kinetic_energy": "O 68%, B 17%", "motion": "bends HB₄O₉ groups"}, {"frequency_cm-1": 563, "symmetry": "Au", "relative_intensity": 3, "raman_active": false, "kinetic_energy": "O 74%, B 17%", "motion": "bends HB₄O₉ groups"}, {"frequency_cm-1": 573, "symmetry": "Ag", "relative_intensity": null, "raman_active": true, "kinetic_energy": "H 80%, O 15%", "motion": "turns H₂O groups"}, {"frequency_cm-1": 587, "symmetry": "Au", "relative_intensity": 7, "raman_active": false, "kinetic_energy": "O 48%, H 39%"}, {"frequency_cm-1": 591, "symmetry": "Au", "relative_intensity": 3, "raman_active": false, "kinetic_energy": "O 46%, H 43%"}, {"frequency_cm-1": 598, "symmetry": "Ag", "relative_intensity": null, "raman_active": true, "kinetic_energy": "O 78%", "motion": "bends HB₄O₉ groups"}, {"frequency_cm-1": 605, "symmetry": "Au", "relative_intensity": 0, "raman_active": false, "kinetic_energy": "O 71%, B 26%", "motion": "bends HB₄O₉ groups"}, {"frequency_cm-1": 612, "symmetry": "Ag", "relative_intensity": null, "raman_active": true, "kinetic_energy": "O 77%, B 19%", "motion": "bends HB₄O₉ groups"}, {"frequency_cm-1": 647, "symmetry": "Ag", "relative_intensity": null, "raman_active": true, "kinetic_energy": "O 69%, B 21%", "motion": "bends HB₄O₉ groups"}, {"frequency_cm-1": 651, "symmetry": "Au", "relative_intensity": 8, "raman_active": false, "kinetic_energy": "O 77%", "motion": "bends HB₄O₉ groups"}, {"frequency_cm-1": 656, "symmetry": "Au", "relative_intensity": 3, "raman_active": false, "kinetic_energy": "B 74%, O 25%", "motion": "bends HB₄O₉ groups"}, {"frequency_cm-1": 678, "symmetry": "Ag", "relative_intensity": null, "raman_active": true, "kinetic_energy": "B 80%, O 18%", "motion": "bends HB₄O₉ groups"}, {"frequency_cm-1": 685, "symmetry": "Ag", "relative_intensity": null, "raman_active": true, "kinetic_energy": "O 74%, B 25%", "motion": "bends HB₄O₉ groups"}, {"frequency_cm-1": 692, "symmetry": "Au", "relative_intensity": 3, "raman_active": false, "kinetic_energy": "B 67%, O 31%", "motion": "bends HB₄O₉ groups"}, {"frequency_cm-1": 696, "symmetry": "Au", "relative_intensity": 4, "raman_active": false, "kinetic_energy": "B 59%, O 38%", "motion": "bends HB₄O₉ groups"}, {"frequency_cm-1": 699, "symmetry": "Ag", "relative_intensity": null, "raman_active": true, "kinetic_energy": "B 71%, O 24%", "motion": "bends HB₄O₉ groups"}, {"frequency_cm-1": 712, "symmetry": "Au", "relative_intensity": 3, "raman_active": false, "kinetic_energy": "O 66%, B 33%", "motion": "bends HB₄O₉ groups"}, {"frequency_cm-1": 727, "symmetry": "Ag", "relative_intensity": null, "raman_active": true, "kinetic_energy": "B 57%, O 42%", "motion": "bends HB₄O₉ groups"}, {"frequency_cm-1": 739, "symmetry": "Au", "relative_intensity": 3, "raman_active": false, "kinetic_energy": "O 85%", "motion": "bends HB₄O₉ groups"}, {"frequency_cm-1": 760, "symmetry": "Ag", "relative_intensity": null, "raman_active": true, "kinetic_energy": "O 93%", "motion": "bends HB₄O₉ groups"}, {"frequency_cm-1": 762, "symmetry": "Au", "relative_intensity": 1, "raman_active": false, "kinetic_energy": "O 92%", "motion": "stretches B–O"}, {"frequency_cm-1": 767, "symmetry": "Ag", "relative_intensity": null, "raman_active": true, "kinetic_energy": "O 78%, B 21%", "motion": "stretches B–O symmetrically"}, {"frequency_cm-1": 820, "symmetry": "Au", "relative_intensity": 4, "raman_active": false, "kinetic_energy": "H 82%", "motion": "turns H₂O groups"}, {"frequency_cm-1": 834, "symmetry": "Ag", "relative_intensity": null, "raman_active": true, "kinetic_energy": "H 83%", "motion": "turns H₂O groups"}, {"frequency_cm-1": 855, "symmetry": "Au", "relative_intensity": 17, "raman_active": false, "kinetic_energy": "O 67%, B 24%", "motion": "stretches B–O"}, {"frequency_cm-1": 860, "symmetry": "Ag", "relative_intensity": null, "raman_active": true, "kinetic_energy": "O 69%, B 22%", "motion": "stretches B–O"}, {"frequency_cm-1": 892, "symmetry": "Ag", "relative_intensity": null, "raman_active": true, "kinetic_energy": "H 90%", "motion": "bends HB₄O₉ groups"}, {"frequency_cm-1": 918, "symmetry": "Au", "relative_intensity": 29, "raman_active": false, "kinetic_energy": "B 45%, O 43%", "motion": "stretches B–O"}, {"frequency_cm-1": 926, "symmetry": "Au", "relative_intensity": 11, "raman_active": false, "kinetic_energy": "H 74%", "motion": "bends HB₄O₉ groups"}, {"frequency_cm-1": 945, "symmetry": "Ag", "relative_intensity": null, "raman_active": true, "kinetic_energy": "O 57%, B 42%", "motion": "stretches B–O"}, {"frequency_cm-1": 950, "symmetry": "Au", "relative_intensity": 14, "raman_active": false, "kinetic_energy": "O 46%, B 46%", "motion": "stretches B–O"}, {"frequency_cm-1": 958, "symmetry": "Ag", "relative_intensity": null, "raman_active": true, "kinetic_energy": "O 69%, B 29%", "motion": "stretches B–O"}, {"frequency_cm-1": 999, "symmetry": "Au", "relative_intensity": 10, "raman_active": false, "kinetic_energy": "O 65%, B 34%", "motion": "stretches B–O"}, {"frequency_cm-1": 1039, "symmetry": "Ag", "relative_intensity": null, "raman_active": true, "kinetic_energy": "B 55%, O 44%", "motion": "stretches B–O"}, {"frequency_cm-1": 1041, "symmetry": "Au", "relative_intensity": 42, "raman_active": false, "kinetic_energy": "O 52%, B 45%", "motion": "stretches B–O antisymmetrically"}, {"frequency_cm-1": 1059, "symmetry": "Ag", "relative_intensity": null, "raman_active": true, "kinetic_energy": "O 53%, B 43%", "motion": "stretches B–O antisymmetrically"}, {"frequency_cm-1": 1071, "symmetry": "Au", "relative_intensity": 3, "raman_active": false, "kinetic_energy": "O 79%, B 21%", "motion": "stretches B–O antisymmetrically"}, {"frequency_cm-1": 1073, "symmetry": "Ag", "relative_intensity": null, "raman_active": true, "kinetic_energy": "O 77%, B 22%", "motion": "stretches B–O antisymmetrically"}, {"frequency_cm-1": 1228, "symmetry": "Au", "relative_intensity": 52, "raman_active": false, "kinetic_energy": "H 46%, B 32%, O 22%"}, {"frequency_cm-1": 1237, "symmetry": "Au", "relative_intensity": 55, "raman_active": false, "kinetic_energy": "B 58%, O 32%", "motion": "stretches B–O antisymmetrically"}, {"frequency_cm-1": 1238, "symmetry": "Ag", "relative_intensity": null, "raman_active": true, "kinetic_energy": "B 57%, O 32%", "motion": "stretches B–O antisymmetrically"}, {"frequency_cm-1": 1247, "symmetry": "Ag", "relative_intensity": null, "raman_active": true, "kinetic_energy": "B 54%, O 31%, H 15%", "motion": "stretches B–O antisymmetrically"}, {"frequency_cm-1": 1317, "symmetry": "Au", "relative_intensity": 38, "raman_active": false, "kinetic_energy": "B 61%, H 23%, O 15%", "motion": "stretches B–O"}, {"frequency_cm-1": 1338, "symmetry": "Ag", "relative_intensity": null, "raman_active": true, "kinetic_energy": "B 68%, O 30%", "motion": "stretches B–O"}, {"frequency_cm-1": 1357, "symmetry": "Ag", "relative_intensity": null, "raman_active": true, "kinetic_energy": "B 65%, O 24%", "motion": "stretches B–O"}, {"frequency_cm-1": 1358, "symmetry": "Au", "relative_intensity": 8, "raman_active": false, "kinetic_energy": "B 71%, O 28%", "motion": "stretches B–O"}, {"frequency_cm-1": 1389, "symmetry": "Ag", "relative_intensity": null, "raman_active": true, "kinetic_energy": "B 69%, O 24%", "motion": "stretches B–O"}, {"frequency_cm-1": 1392, "symmetry": "Au", "relative_intensity": 18, "raman_active": false, "kinetic_energy": "B 73%, O 27%", "motion": "stretches B–O"}, {"frequency_cm-1": 1402, "symmetry": "Ag", "relative_intensity": null, "raman_active": true, "kinetic_energy": "B 45%, H 41%"}, {"frequency_cm-1": 1426, "symmetry": "Au", "relative_intensity": 61, "raman_active": false, "kinetic_energy": "B 66%, O 25%", "motion": "stretches B–O"}, {"frequency_cm-1": 1452, "symmetry": "Ag", "relative_intensity": null, "raman_active": true, "kinetic_energy": "B 70%, O 26%", "motion": "stretches B–O"}, {"frequency_cm-1": 1473, "symmetry": "Au", "relative_intensity": 31, "raman_active": false, "kinetic_energy": "B 69%, O 27%", "motion": "stretches B–O"}, {"frequency_cm-1": 1649, "symmetry": "Ag", "relative_intensity": null, "raman_active": true, "kinetic_energy": "H 94%", "motion": "bends H₂O groups"}, {"frequency_cm-1": 1662, "symmetry": "Au", "relative_intensity": 4, "raman_active": false, "kinetic_energy": "H 93%", "motion": "bends H₂O groups"}, {"frequency_cm-1": 3119, "symmetry": "Ag", "relative_intensity": null, "raman_active": true, "kinetic_energy": "H 93%", "motion": "stretches O–H"}, {"frequency_cm-1": 3156, "symmetry": "Au", "relative_intensity": 100, "raman_active": false, "kinetic_energy": "H 93%", "motion": "stretches O–H"}, {"frequency_cm-1": 3223, "symmetry": "Ag", "relative_intensity": null, "raman_active": true, "kinetic_energy": "H 94%", "motion": "stretches O–H"}, {"frequency_cm-1": 3229, "symmetry": "Au", "relative_intensity": 68, "raman_active": false, "kinetic_energy": "H 94%", "motion": "stretches O–H"}, {"frequency_cm-1": 3780, "symmetry": "Ag", "relative_intensity": null, "raman_active": true, "kinetic_energy": "H 94%", "motion": "stretches O–H"}, {"frequency_cm-1": 3789, "symmetry": "Au", "relative_intensity": 8, "raman_active": false, "kinetic_energy": "H 94%", "motion": "stretches O–H"}]}}, "structure": {"cell": {"a": 7.092, "b": 7.143, "c": 9.865, "alpha": 106.91, "beta": 91.11, "gamma": 119.21}, "sites": [["Ba", "2i", 0.0793, 0.2934, 0.2065], ["Ga", "2i", 0.3918, 0.9098, 0.1184], ["H", "2i", 0.1416, 0.3301, 0.5282], ["H", "2i", 0.152, 0.1066, 0.4706], ["H", "2i", 0.3786, 0.8253, 0.4042], ["B", "2i", 0.0632, 0.2513, 0.8556], ["B", "2i", 0.2993, 0.6002, 0.7941], ["B", "2i", 0.3741, 0.7619, 0.5902], ["B", "2i", 0.4421, 0.3664, 0.8454], ["O", "2i", 0.0893, 0.4311, 0.8208], ["O", "2i", 0.086, 0.1856, 0.446], ["O", "2i", 0.118, 0.8904, 0.1025], ["O", "2i", 0.2333, 0.2043, 0.856], ["O", "2i", 0.2471, 0.5945, 0.6471], ["O", "2i", 0.3164, 0.6969, 0.4422], ["O", "2i", 0.3664, 0.8247, 0.8987], ["O", "2i", 0.379, 0.6433, 0.1197], ["O", "2i", 0.4613, 0.028, 0.3281], ["O", "2i", 0.47, 0.5428, 0.8034]], "relaxed_in": "r²SCAN", "starting_structure": "a measured one from the Crystallography Open Database"}, "ground_state": {"method": "r²SCAN", "program": "dft", "energy_above_hull_meV_per_atom": 1, "magnetic_order": "none"}, "notes_on_the_results": {"notes": ["No line or strength counts as a value, since the structure is unstable.", "The Born charges, as means over directions and each element's atoms, are 2.67 for Ba, 3.03 for Ga, 0.61 for H, 2.16 for B and −1.62 for O. A line's dipole needn't follow from the mean Born charges, since their principal values run from 0.27 to 1.54 for H, from 0.62 to 3.14 for B and from −2.63 to −0.64 for O.", "An imaginary frequency means that in r²SCAN the crystal would distort along that vibration. Moving the atoms along the vibration at 264i cm⁻¹ would lower the space group to P1."]}, "run_times": {"this_property": ["r²SCAN DFPT Γ-point phonons, permittivity and Born charges with their ground state (38 atoms, 32 k-points, further k-points of its own for the field's response): 2.4 min on 16 vCPUs (Intel Xeon)."]}}